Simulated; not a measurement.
{"material": "amorphous La₀.₉Sn₀.₁O₁.₅₅ on GaN", "family": "amorphous insulators on GaN and silicon carbide", "design": {"channel": "GaN", "host": "La", "guest": "Sn", "share": 0.1, "nitrogen": 0}, "what": "band alignment of amorphous La₀.₉Sn₀.₁O₁.₅₅ on GaN(0001)", "method": "The line-up is the mean of 10 stacks in r²SCAN, and the insulator's edges are the median of 6 vibrating cells in dielectric-dependent PBE0. All were quenched with the learned potential PET-MAD. The channel's edges are HSE06's, with spin–orbit coupling. The code is our DFT code, but for the channel's lattice and spin–orbit shift and the permittivity, which are VASP's. The interfaces are abrupt, with no interlayer. A stack has a gap if r²SCAN gives it over 0.3 eV at its one k-point. The others are averaged in, and the barriers are unsound if they are the majority. The optical permittivity is from r²SCAN in VASP.", "check_against_measurements": {"summary": "Barriers for holes were compared with 18 photoemission values from three groups, mostly of simple oxides on GaN. A change of insulator within one group's values was 0.63 eV off, against 1.03 eV for predicting no change, but among the metal oxides alone it was hardly better than predicting no change. Barriers for electrons failed the same check (1.6 eV off, no better than no change), and oxynitrides, the interface's own dipole and the other properties are unchecked.", "properties": {"barrier for holes": {"bar": "missed, with an error in a change of 0.63 eV, where 0.5 was allowed and predicting no change gives 1.03", "least_change_taken_as_resolved": "0.65 eV"}}, "failed": {"barrier for electrons": "an error in a change of 1.63 eV, against a bar of 0.50 and 1.60 for predicting no change"}}, "known_limit": "Against 12 measured cases on GaN and SiC, ten of this method's conduction edges were within about 0.8 eV, as often high as low. MgO's was about 3 eV too low, and that of an oxide of Al and Ti 1.5 eV too high. So a change in the barrier for electrons between insulators was no better than predicting none.", "caveats": ["By our own rule, a cell is partly crystallised if its cations' strongest Bragg peak is over half a perfect crystal's. Glassy ones have 0.15 to 0.4 of it, and some lie between.", "The hybrid's gaps of these glasses can miss those of real films by about 2 eV either way. Silica's is 9.9 eV against a measured 8.9 (Afanas'ev and Stesmans, 2000), and MgO's barriers on GaN are 2.3 eV for holes and 0.1 for electrons, against a measured 1.2 and 2.8 (Supardan and colleagues, 2019)."], "against_photoemission": "This very pair wasn't compared. In the check's La₂O₃ on GaN, the barrier for holes is 0.97 eV below one group's measured value. This design may miss by another amount.", "percent_of_stacks_with_a_gap": 100.0, "channel_gap_ev": 3.154, "values": {"electron_barrier_ev": 1.283, "hole_barrier_ev": 0.354, "insulator_gap_ev": 4.792, "density_g_cm3": 6.163, "optical_permittivity": 4.185}, "standard_errors_of_sampling": {"electron_barrier_ev": 0.166, "hole_barrier_ev": 0.139, "insulator_gap_ev": 0.132, "density_g_cm3": 0.073, "optical_permittivity": 0.053}, "partly_crystallised_but_counted_with_the_rest": {"stacks": "3 of 10", "cells_of_the_glass": "3 of 6"}, "definitions": "The barrier for holes is the channel's valence edge less the insulator's, and that for electrons is the insulator's conduction edge less the channel's. By our own rule, the glass's valence edge passes over one filled level for every 20 anions, which in oxides usually puts it 0.2 to 0.7 eV under the highest, and with nitrogen can put it further. Its conduction edge passes over up to as many empty levels that are spread over fewer than ten atoms.", "run_times": ["r²SCAN and HSE06 on the channel's crystal in our DFT code (4 atoms): 11 s on 16 vCPUs (Intel Xeon).", "melt, quench and vibrations of the glass with PET-MAD, 6 runs (92 atoms): 1,355 to 1,589 s each on 4 vCPUs (AMD EPYC).", "r²SCAN relaxation of the glass in our DFT code, 6 runs (92 atoms): 239 to 1,456 s each on 16 vCPUs (Intel Xeon).", "levels of the glass in our DFT code, once with HSE06 and twice with dielectric-dependent PBE0, 6 runs (92 atoms): 382 to 1,175 s each on 16 vCPUs (Intel Xeon).", "melt and quench of the insulator on the channel with PET-MAD, 10 runs (274 atoms): 1,127 to 1,970 s each on 16 vCPUs (AMD EPYC).", "r²SCAN relaxation of the stack in our DFT code, 10 runs (364 atoms): 390 to 1,751 s each on 16 vCPUs (Intel Xeon)."]}